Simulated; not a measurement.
{"formula": "Ba4RuRe2O12", "space_group": "R-3m", "property": "electric field gradients and quadrupole couplings", "method": {"name": "r²SCAN", "program": "dft", "known_error": "In our tests on 74 crystals, 83 quadrupole couplings of various elements lay typically 10% from the measured ones, and within 25% four times in five, though small ones can be far off."}, "notes": ["The gradients are for atoms at rest. Vzz is the tensor's principal value of largest size. A coupling is the size of eQVzz/h, for the isotope's tabulated quadrupole moment Q (Stone, IAEA, INDC(NDS)-0833, 2021). A site's number counts its element's sites in the structure's order. The gradients are calculated with harder PAW data than usual, which can change the gradients at elements other than Re by about a tenth.", "Spin–orbit coupling is left out, which can move the gradients at and beside Re. In our tests it moved some heavy elements' by next to nothing, and Bi's in Bi₂Se₃ by over half."], "structure": {"cell": {"a": 5.688, "c": 27.781}, "sites": [["Ba", "6c", 0, 0, 0.1322], ["Ba", "6c", 0, 0, 0.2906], ["Ru", "3a", 0, 0, 0], ["Re", "6c", 0, 0, 0.4175], ["O", "18h", 0.1563, 0.8437, 0.4533], ["O", "18h", 0.1606, 0.8394, 0.6242]], "relaxed_in": "r²SCAN", "starting_structure": "a guess, made by putting other elements into another crystal's structure, and relaxing or resizing it with learned potentials"}, "values": {"sites": {"Ba1": {"Vzz_1e21_V_per_m2": 2.11, "asymmetry": 0.0, "isotope": "137Ba", "quadrupole_coupling_size_MHz": 12.0, "highest_NQR_line_MHz": 6.02}, "Ba2": {"Vzz_1e21_V_per_m2": -1.8, "asymmetry": 0.0, "isotope": "137Ba", "quadrupole_coupling_size_MHz": 10.3, "highest_NQR_line_MHz": 5.14}, "Ru": {"Vzz_1e21_V_per_m2": -0.127, "asymmetry": 0.0, "isotope": "101Ru", "quadrupole_coupling_size_MHz": 1.41, "highest_NQR_line_MHz": 0.422}, "Re": {"Vzz_1e21_V_per_m2": 2.22, "asymmetry": 0.0, "Vzz_axis": "along c", "isotope": "187Re", "quadrupole_coupling_size_MHz": 104, "highest_NQR_line_MHz": 31.3}, "O1": {"Vzz_1e21_V_per_m2": 2.15, "asymmetry": 0.45, "isotope": "17O", "quadrupole_coupling_size_MHz": 1.33, "highest_NQR_line_MHz": 0.385}, "O2": {"Vzz_1e21_V_per_m2": 6.86, "asymmetry": 0.06, "isotope": "17O", "quadrupole_coupling_size_MHz": 4.25, "highest_NQR_line_MHz": 1.27}}}, "ground_state": {"method": "r²SCAN", "program": "dft", "energy_above_hull_meV_per_atom": 0, "magnetic_order": "none"}, "notes_on_the_results": {"notes": ["By Löwdin's projections, Re's d orbitals hold 4.62 electrons, and dxy + dx²−y² − (dxz + dyz)/2 − dz² is 0.00, with z along the axis of Vzz. These counts move charge from anions to cations, so they compare only between sites with like neighbours, and to about 0.03 electron. A positive imbalance makes Vzz more positive, but uneven p orbitals, which aren't counted, often outweigh it.", "The remaining notes are on the crystal's structure and ground state.", "At its size, the gap in r²SCAN is typically 20 to 40% too narrow, by our tests, and can be under half the real one."]}, "run_times": {"this_property": ["r²SCAN single point with electric field gradients (19 atoms, 196 k-points, 800 eV cutoff): 66 s on 4 vCPUs (Intel Xeon).", "r²SCAN single point (19 atoms, 196 k-points): 41 s on 4 vCPUs (Intel Xeon).", "Together these used 7.1 vCPU-minutes."]}}